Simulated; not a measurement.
{"material": "amorphous SiO₂/largely crystalline HfO₂ with an oxide layer of 75% Ac and 25% Lu", "family": "dipole layers between amorphous silica and largely crystalline hafnia", "design": {"dopant": "Ac", "codopant": "Lu", "share": 25}, "added_cations_1e14_per_cm2": {"Ac": 5.44, "Lu": 1.81}, "method": "Learned potentials made this structure. NEP89 quenched the two films, and PET-MAD relaxed them, and then, with every mass set to 25 u, melted the middle of the stack at 5000 K, held it at 3200 K for 4.5 ps, cooled it to 1400 K in 9 ps and then to 100 K, and relaxed it. r²SCAN in our DFT code at 500 eV (PAW, Γ point, dipole correction) then relaxed it for up to 12 steps, towards 0.12 eV/Å. Atoms tagged 0 stayed where the potentials put them, and those tagged 2 moved as one body. The undoped stacks' and crystalline oxides' values were calculated beforehand in our DFT code, with the same PAW files. A threshold shift is the vacuum step of a blank, which is the same stack with a layer of HfO₂, less this stack's.", "check_against_measurements": {"summary": "This method missed its check against measured shifts twice. At first, against the stack with no layer, only three of La, Al, Y, Mg and Sc had the right sign, where four were asked. The blank was brought in after that, and Ti, Ta, Sr and three lanthanides were tried, the last with Y standing in for them in the melt. Differences between layers were then 0.32 V off (root mean square), where 0.25 was allowed and predicting no change gives 0.44. Against the blank, ten of the 11 shifts were too negative, and two of the three measured as positive weren't reproduced. The most negative shift was about twice the largest reported for it, and for the four new elements with negative measured shifts, differences were no better than predicting none. So the check supports a large change's direction, and not its size. Most measured doses are unknown, and two values are inferred from abstracts. The other elements, and the gap, thickness and energy, are unchecked.", "properties": {"threshold shift": {"bar": "missed, with differences between layers 0.32 V off, where 0.25 was allowed and predicting no change gives 0.44, and two of three measured positive shifts not reproduced", "least_change_taken_as_resolved": "0.75 V"}}}, "limits": "There is no silicon channel, gate metal or fixed charge, and the layer was put at the interface by hand. The potentials have no explicit long-range electrostatics. PET-MAD's energies favour large dipoles more than r²SCAN's do, so it probably exaggerates differences between layers. The slab's free faces can set its gap. The melt's height is fixed by an assumed volume for each oxide, which the added thickness mostly repeats.", "zero_of_the_shifts": "The blank only adds HfO₂ to HfO₂, which should shift nothing, yet its vacuum step lies 0.26 ± 0.05 V from that of the stack with no layer, for an unknown cause. So the zero of these shifts is unsure by about that much, and those from the blank were mostly more negative than the measured ones.", "cells": 128, "threshold_shift_V": {"mean": -0.499, "standard_error": 0.071}, "added_thickness_angstrom": {"mean": 3.141, "standard_error": 0.024}, "slab_gap_r2SCAN_plus_HSE06_opening_eV": {"mean": 4.73, "standard_error": 0.042}, "energy_per_cation_from_crystalline_oxide_eV": {"mean": -0.476, "standard_error": 0.028}, "single_cells_shifts_V": [-1.67, -0.64, -1.82, -1.08, -1.41, -0.49, 0.95, -0.67, -0.17, -0.36, 0.03, -0.56, 0.32, -0.9, 0.51, 0.33, -1.66, -0.83, 0.0, -1.67, -1.82, -0.15, -0.04, 1.49, -0.11, 0.44, -2.28, -1.25, -0.51, -0.91, 0.11, -1.57, -1.06, -0.09, 1.18, 0.15, -0.18, 0.24, -1.0, -0.69, 0.78, -1.93, -0.64, -0.6, -0.86, 0.65, 0.64, 0.05, 0.69, -0.85, -1.18, -1.08, -1.09, -0.9, -0.24, -0.17, -1.03, -2.39, -0.55, -2.97, -0.64, 0.04, -0.26, 0.19, -1.09, -1.08, 0.57, -0.01, -0.7, 0.01, -0.85, 1.06, -0.4, 0.13, 0.18, -1.83, -0.74, -0.21, -1.22, -0.74, -0.29, -0.38, 0.02, -1.87, 0.01, -1.88, 0.05, 0.42, -1.17, 0.31, -1.52, 0.34, -0.3, -1.94, -0.41, -0.46, -1.47, -0.1, -1.54, -0.11, -0.57, -0.6, -0.48, -1.44, -0.41, -0.56, -0.31, -1.05, 0.07, 0.82, -0.49, -1.12, 0.37, -1.14, 0.04, 0.08, -0.5, -1.33, -0.12, -0.83, 0.45, -0.11, 0.17, -0.14, -0.12, -1.73, 0.17, 0.42], "report": "Means over 128 cells, each ± its standard error. Learned potentials melted, quenched and relaxed them, and r²SCAN relaxed their middles further.\nThreshold shift from the blank: −0.50 ± 0.07 V. Single cells scatter by 0.80 V, with quartiles of −1.07, −0.43 and +0.04 V.\nThat is a dipole of −0.18 ± 0.03 D for each added cation, counted positive where the hafnia's side is positive.\nFrom the stack with no layer, the shift would be −0.23 ± 0.07 V. The check against measurements didn't settle which zero is better.\nFormal ionic charges on the same atoms, with no electronic screening, would give +0.76 ± 0.33 V from the blank.\nIn 4 of the cells, HSE06 at fixed atoms moves the shift by −0.01 ± 0.03 V. That isn't included.\nNo measured shift was compared for Ac.\nNo measured shift was compared for Lu.\nAc: effective coordination number 5.7, with Ac–O bonds of 2.54 Å. Of its oxygens, 48% also bind Si and 56% Hf. Its depths have a standard deviation of 2.2 Å.\nLu: effective coordination number 5.1, with Lu–O bonds of 2.20 Å. Of its oxygens, 48% also bind Si and 51% Hf. Its depths have a standard deviation of 2.3 Å.\nAgainst the stack with no layer, Si–O–Si bridges change by −3.0 ± 0.2 a cell, and oxygens on just one Si by +6.0 ± 0.4. Against the blank, whose HfO₂ itself opens about two bridges, they change by −0.9 ± 0.2 and +1.9 ± 0.4.\nThickness added to the stack with no layer: +3.14 ± 0.02 Å. The melt was held 3.18 Å taller, by an assumed 43.8 Å³ for each added cation with its oxygen, so this thickness mostly repeats an input.\nGap of the whole slab: 4.73 ± 0.04 eV, against 5.09 in the blank. It is r²SCAN's mean of 3.79 eV, plus the 0.94 eV that HSE06 adds in 4 of the cells.\nIn r²SCAN the highest filled state lies 92% on O, with 16% in the two unmelted outer layers. In r²SCAN the lowest empty state lies 50% on O, 39% on Hf, 6% on Si, with 62% in the two unmelted outer layers. A state's shares are as our DFT code divides it among the atoms, and another division would give other shares.\nEnergy to take in a cation from Ac₂O₃ (space group 164, relaxed in r²SCAN in VASP) and Lu₂O₃ (space group 206, relaxed in r²SCAN in VASP): −0.48 ± 0.03 eV. It includes what the fast quench leaves in the glass.\nr²SCAN's root mean square force on the melted atoms was 0.40 eV/Å before it relaxed them. The largest force left in a cell has a median of 0.11 eV/Å, and is at most 2.04.", "run_times": ["melt and quench of 2 cells with the learned potential PET-MAD, 64 runs (164 atoms): 3,224 to 7,169 s each on 4 vCPUs (AMD EPYC, Intel Xeon).", "r²SCAN relaxation in our DFT code, 128 runs (164 atoms): 343 to 2,541 s each on 16 vCPUs (AMD EPYC, Intel Xeon).", "HSE06 single point in our DFT code, 4 runs (164 atoms): 760 to 2,092 s each on 16 vCPUs (AMD EPYC, Intel Xeon)."]}